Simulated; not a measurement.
{"formula": "SrCo2Al9", "space_group": "P6/mmm", "property": "phonon spectrum", "method": {"name": "harmonic phonons by finite displacements in r²SCAN", "program": "The DFT code for the forces and phonopy 4.13 for the interpolation, with our own scripts for the force constants and sums", "known_error": "In our tests on crystals that r²SCAN makes metals without moments, the entropy at 298 K was typically 2% from the measured one and at worst 13% too low (13 crystals), the highest optical frequency at Γ, without any longitudinal shift, typically 4% and at worst 14% (14), and the zone's boundary wasn't tested."}, "notes": ["The force constants are from frozen waves at 6 distinct wavevectors, on a superlattice that is at least 15 Å across.", "The electrons are smeared by 0.15 eV, which weakens any anomaly that comes from the Fermi surface.", "The sums over the modes are given whether or not the crystal survives to each temperature, and leave out anharmonicity, thermal expansion and the electrons' part.", "The k-points can move a metal's low modes far: in our tests a denser mesh raised one by half in one metal, and made a large imaginary one real in another.", "An instability that the Fermi surface causes between the calculated wavevectors could be missed, as could a weak one to a uniform strain.", "The Debye temperature is that of a Debye spectrum with the same mean frequency, and can lie far from the usual one, which rests on the sound waves.", "The dispersion's lines are in the reciprocal axes of the conventional cell, and run from Γ up to the wave that doubles the primitive cell. A point with * is interpolated, which is least sure for the lowest branches, and can make a real mode imaginary."], "values": {"has_imaginary_modes": false, "highest_frequency_cm-1": 481, "optical_frequencies_at_gamma_cm-1": [77, 77, 97, 101, 178, 208, 208, 209, 209, 212, 212, 219, 223, 248, 248, 257, 257, 286, 286, 295, 295, 295, 295, 296, 305, 305, 308, 317, 322, 333, 454, 473, 473], "frequencies_at_zone_boundary_cm-1": {"M": [63, 69, 77, 87, 102, 140, 144, 150, 158, 165, 209, 211, 217, 220, 224, 236, 247, 252, 267, 271, 271, 280, 281, 282, 292, 292, 297, 302, 313, 319, 321, 322, 330, 463, 470, 473], "L": [67, 68, 123, 135, 148, 158, 164, 176, 187, 193, 198, 204, 210, 216, 231, 235, 243, 244, 249, 250, 254, 283, 285, 290, 293, 295, 301, 304, 314, 317, 326, 335, 344, 470, 472, 475], "A": [68, 68, 125, 138, 138, 164, 164, 169, 186, 186, 202, 202, 215, 235, 235, 237, 241, 255, 258, 258, 270, 279, 284, 286, 286, 292, 292, 293, 293, 319, 326, 344, 344, 472, 472, 481]}, "dispersion_cm-1": {"(ζ, 0, 0)": {"ζ = 0": [0, 0, 0, 77, 77, 97, 101, 178, 208, 208, 209, 209, 212, 212, 219, 223, 247, 247, 257, 257, 285, 285, 295, 295, 295, 295, 296, 305, 305, 308, 317, 322, 333, 454, 473, 473], "ζ = 1/4*": [41, 54, 68, 77, 98, 101, 111, 161, 184, 198, 210, 210, 214, 216, 224, 231, 246, 247, 262, 263, 280, 284, 286, 289, 293, 298, 299, 299, 308, 317, 318, 322, 332, 458, 472, 473], "ζ = 1/2": [63, 69, 77, 87, 102, 140, 144, 150, 158, 165, 209, 211, 217, 220, 224, 236, 247, 252, 267, 271, 271, 280, 281, 282, 292, 292, 297, 302, 313, 319, 321, 322, 330, 463, 470, 473]}, "(ζ, ζ, 0)": {"ζ = 0": [0, 0, 0, 77, 77, 97, 101, 178, 208, 208, 209, 209, 212, 212, 219, 223, 247, 247, 257, 257, 285, 285, 295, 295, 295, 295, 296, 305, 305, 308, 317, 322, 333, 454, 473, 473], "ζ = 1/3*": [69, 69, 89, 113, 121, 121, 127, 127, 178, 184, 184, 209, 221, 222, 222, 235, 248, 248, 274, 274, 276, 276, 277, 281, 285, 294, 300, 300, 312, 321, 321, 326, 326, 467, 467, 474], "ζ = 1/2": [63, 69, 77, 87, 102, 140, 144, 150, 158, 165, 209, 211, 217, 220, 224, 236, 247, 252, 267, 271, 271, 280, 281, 282, 292, 292, 297, 302, 313, 319, 321, 322, 330, 463, 470, 473]}, "(0, 0, ζ)": {"ζ = 0": [0, 0, 0, 77, 77, 97, 101, 178, 208, 208, 209, 209, 212, 212, 219, 223, 247, 247, 257, 257, 285, 285, 295, 295, 295, 295, 296, 305, 305, 308, 317, 322, 333, 454, 473, 473], "ζ = 1/4": [68, 68, 107, 107, 109, 132, 153, 176, 176, 185, 185, 213, 217, 223, 223, 235, 235, 256, 272, 272, 275, 275, 278, 288, 288, 292, 292, 295, 309, 320, 326, 331, 331, 467, 472, 472], "ζ = 1/2": [68, 68, 125, 138, 138, 164, 164, 169, 186, 186, 202, 202, 215, 235, 235, 237, 241, 255, 258, 258, 270, 279, 284, 286, 286, 292, 292, 293, 293, 319, 326, 344, 344, 472, 472, 481]}}, "density_of_states": {"bin_width_cm-1": 25, "percent_of_modes": [0, 0, 5, 2, 4, 5, 5, 5, 11, 10, 9, 17, 10, 6, 0, 0, 0, 0, 8, 0]}, "mean_frequency_cm-1": 248, "mean_frequency_by_element_cm-1": {"Sr": 85, "Co": 244, "Al": 267}, "debye_temperature_of_the_mean_frequency_K": 476, "widest_gap_cm-1": 110, "branch_groups": [{"branches": 33, "range_cm-1": [0, 344], "kinetic_energy_percent": {"Al": 74, "Co": 17}}, {"branches": 3, "range_cm-1": [454, 481], "kinetic_energy_percent": {"Al": 86, "Co": 14}}], "zero_point_energy_meV_per_atom": 46.1, "vibrational_free_energy_meV_per_atom": {"50 K": 46, "100 K": 44, "200 K": 32, "298 K": 11, "600 K": -93, "1000 K": -291}, "vibrational_entropy_J_per_K_mol_atoms": {"50 K": 1.4, "100 K": 5.9, "200 K": 16.4, "298 K": 24.6, "600 K": 40.8, "1000 K": 53.3}, "isochoric_heat_capacity_J_per_K_mol_atoms": {"50 K": 3.3, "100 K": 10.6, "200 K": 19.0, "298 K": 21.9, "600 K": 24.1, "1000 K": 24.6}, "isochoric_specific_heat_at_298_K_J_per_g_K": 0.586, "mean_on_site_force_constant_N_per_m": {"Sr": 43, "Co": 232, "Al": 127}, "rms_displacement_along_one_axis_at_298_K_Å": {"Sr": 0.12, "Co": 0.062, "Al": 0.082}, "rms_displacement_along_one_axis_at_0_K_Å": {"Sr": 0.05, "Co": 0.037, "Al": 0.052}, "rms_displacement_by_axis_at_298_K_Å": {"Sr": {"c": 0.089, "perpendicular to c": 0.133}, "Co": {"c": 0.062, "perpendicular to c": 0.062}, "Al": {"c": 0.079, "perpendicular to c": 0.083}}}, "measured": ["Measured: Debye temperature 436 K (calorimetric, relaxation calorimetry)."], "structure": {"cell": {"a": 7.85, "c": 3.899}, "sites": [["Sr", "1a", 0, 0, 0], ["Co", "2c", "1/3", "2/3", 0], ["Al", "3f", 0.5, 0, 0], ["Al", "6m", 0.2152, 0.4304, 0.5]], "relaxed_in": "r²SCAN", "starting_structure": "a calculated one from the Materials Project"}, "ground_state": {"method": "r²SCAN", "program": "dft", "energy_above_hull_meV_per_atom": 0, "magnetic_order": "none"}, "notes_on_the_results": {"notes": ["The zone's boundary is listed only where a wave doubles the cell. The softest mode there has 93% of its kinetic energy on Sr, and moves the atoms mostly perpendicular to c. Sr moves furthest."]}, "run_times": {"this_property": ["r²SCAN single point (12 atoms, 768 k-points): 23 s on 4 vCPUs (AMD EPYC).", "r²SCAN single point, 33 runs: from 34 s (12 atoms, 768 k-points) to 4.9 min (48 atoms, 192 k-points) on 16 vCPUs (AMD EPYC), summing to 65 min.", "phonopy, phonon spectrum and thermal properties from given force constants (12 atoms): 1 s on 4 vCPUs (AMD EPYC).", "phonopy, phonon density of states from given force constants (12 atoms): 2 s on 4 vCPUs (AMD EPYC).", "phonopy, phonon dispersion from given force constants (12 atoms): 1 s on 4 vCPUs (AMD EPYC).", "Together these used 17 vCPU-hours."]}}